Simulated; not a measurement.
{"subject": "A step of wet etching: the Si–N bond of Si(NH₂)F₂–N(SiH₃)₂, attacked in water by H₃PO₄ with H₃O⁺, with 3 further water molecules", "context": "The cluster is a free molecule that stands for one site of silicon nitride, with no lattice to hold it. The etchant is met in hot phosphoric acid. Clusters and etchants are crossed systematically, so this needn't be a workable etch, and one step's rate isn't a film's etch rate.", "cluster_smiles": "N[Si:1](F)(F)[N:2]([SiH3])[SiH3]", "etchant_smiles": "[OH:3]P(O)(O)=O.[OH3+]", "numbered_atoms": "1 is the centre, 2 leaves it, and 3 or an atom like it attacks. Protons on N, O, S and halogens are free to move, so the names are of the starting forms.", "total_charge": 1, "method": {"search": "A learned potential (OrbMol-v2), with a correction for the solvent that we fitted to DFT, searched at random for the complexes, intermediates and saddles, with protons passing directly or by way of the other molecules. It kept only paths on which the named etchant breaks the named bond, though a water may bind the centre too, and which leave the cluster's other bonds whole. So an attack by another of the molecules, on another bond or on a capping group may be faster. Most of that search ran on a quicker network that we taught to copy the potential, which then refined the lowest. All structures are closed shells, so no path by way of radicals, or of the solid's own electrons and holes, was searched.", "structures_and_vibrations": "B3LYP-D4 in PySCF, in a C-PCM continuum of water with SMD's radii (but at least 2 Å for metals), then converged the lowest candidates, followed each saddle downhill to both its ends by relaxations in short steps, and gave the vibrations, by differences of its forces. Its basis is def2-SVP on H to F, and def2-TZVP on heavier atoms without the main groups' f functions, with diffuse functions on N, chalcogens and halogens. Every structure, vibration and energy here is from DFT or beyond. ", "energies": "Final energies are single points by PySCF, in the def2-TZVPD basis with density fitting, in SMD's continuum of water at 25 °C, with SMD18's radii for Br and I and at least 2 Å for each metal. Elements past Kr have def2's scalar-relativistic core potentials, and there is no other relativity, no spin–orbit coupling and no counterpoise correction. The second continuum is C-PCM, with 1.2 times the van der Waals radii (1.32 Å for H, and at least 2.4 Å for metals) and no surface tensions. The values in a vacuum are on the same structures. There most ions with two or more negative charges don't bind their last electrons, which only the basis holds in. CCSD(T) is a composite estimate of its basis limit in a vacuum, with ωB97M-V's solvation energy added: Hartree–Fock in quadruple zeta, MP2's correlation extrapolated from triple and quadruple zeta (both by PySCF), and Psi4's DLPNO-CCSD(T) less its local MP2 in triple zeta, with its normal cut-offs, but for a tight one on pairs and looser ones on triples. The bases are jun-cc-pV(n+d)Z for H, B to F and Al to Cl, cc-pwCVnZ for the d block, and aug-cc-pwCVnZ less its highest diffuse shell for the heavier p block, with core potentials from Cu on. The d block's outer cores and the heavier p block's d shells are correlated, and other cores are frozen. On 14 small reactions of ours, the local approximation was 0.014 eV (0.6% of their mean size) from canonical CCSD(T) on average, and at most 0.04 eV (3%), and bound every complex a little too weakly.", "charges_and_bond_orders": "Charges, Wiberg's bond orders (both in intrinsic atomic orbitals) and frontier levels are ωB97M-V's in SMD. Atoms are numbered by their lines in that point's own structure, and angles are in degrees.", "free_energies": "A free energy adds to each method's energy the zero-point and thermal terms of a rigid rotor and harmonic oscillator, with Grimme's free-rotor entropy for soft modes, at 1 mol/L. Each state is the lowest arrangement that was found for it, with no symmetry number or entropy of conformers, so values are for one bond. Changes of conformer and of hydrogen bonds, the moves of protons away from an intermediate's centre or within the reactants' and products' complexes, and a metal's uptake of water are all taken to be fast.", "barriers_and_rates": "The barrier is the largest rise in free energy along the path, from the separate reactants, their complex, or any intermediate that is reached before that rise's top. B3LYP-D4, with estimated thermal terms, judges which minima off the path are so reached. But where such a minimum seemed deep enough to raise the barrier, and its way in lay within about 30 kJ/mol of that top, ωB97M-V at 25 °C settles it for all methods. Every method's barrier is along the path that is lowest by ωB97M-V, which needn't be its own lowest. Rates are Eyring's, with no tunnelling or recrossing. The continuum is that of pure water at 25 °C at every temperature, which is a rough stand-in for a hot or concentrated bath, and its own entropy is counted in the energy. Bringing molecules together costs a gas's entropy here, so a barrier from the separate reactants probably grows too fast with temperature, by roughly 15 kJ/mol in 100 K, and these rates give no reliable activation energy."}, "known_errors": "These calculations missed their check against measurements, in every method. On 31 measured rates of molecules in water, ωB97M-V's barriers are 13 kJ/mol (17%) off on average, which is over a hundredfold in rate. It orders 49 of 53 clearly different pairs of molecules' rates rightly, but its differences are about as far off as the measured ones are large. Against 19 etch rates of Si, Ge and their compounds, each taken as one site's barrier, it's 27 kJ/mol (30%) off, and orders only 16 of 21 clear pairs rightly, so it doesn't predict selectivities. Its 22 activation energies are 30 kJ/mol (51%) too low on average. No molecule tested an oxidation, fluoride's attack on Si, or any bond of Si or Ge but Si–O, and nothing tested HfO₂, ZrO₂, a low-k film or any III–V compound but AlN. For Si–N bonds, ωB97M-V's barriers are 38 kJ/mol (40%) too low on average against six etch rates of silicon nitride, and they wrongly make it faster than silica in dilute HF. In our own tests, three new searches in place of the one, with an earlier and less thorough way of following them up, moved 102 barriers by 4 kJ/mol (6%) on average, 13 of them by over 10, and by at most 26. Converging and vibrating the structures again in a triple-zeta basis on every atom moved 21 smaller cases' barriers by 1.2 kJ/mol (1.4%) on average, and by at most 4. The forces leave out the grid's response. Adding it, on a finer grid, moved 34 structures' free energies by 0.3 kJ/mol on average (0.4% of a typical barrier), and by at most 3.", "separate_reactants": {"about": "The zero of every level is the cluster alone at 1 mol/L, and the etchant together with its waters at 1 mol/L, each in the continuum. That leaves out the coming together of H₃PO₄ and H₃O⁺ from a dilute bath, whose free energy is +10 kJ/mol by ωB97M-V at 1 mol/L, from three waters round each. The etchant's waters are arranged as in a further search, for forms with fewer hydrogen bonds, whose softer vibrations lower the free energy. ", "cluster": {"centre": "Si2", "centre's_charge": 1.95, "centre's_neighbours": [{"atoms": "Si2–N5", "group": "N(Si)(Si), which leaves", "length_ang": 1.698, "bond_order": 0.79, "charge": -1.35, "hydrogen_bonds_accepted": 0}, {"atoms": "Si2–N1", "group": "NH₂", "length_ang": 1.677, "bond_order": 0.87, "charge": -1.05, "hydrogen_bonds_accepted": 0, "angle_from_the_leaving_atom": 112}, {"atoms": "Si2–F3", "group": "F", "length_ang": 1.615, "bond_order": 0.62, "charge": -0.58, "hydrogen_bonds_accepted": 0, "angle_from_the_leaving_atom": 108}, {"atoms": "Si2–F4", "group": "F", "length_ang": 1.611, "bond_order": 0.63, "charge": -0.58, "hydrogen_bonds_accepted": 0, "angle_from_the_leaving_atom": 113}], "highest_filled_eV": -10.214, "lowest_empty_eV": 0.811}, "etchant_with_its_waters": {"molecules": "H₄PO₄⁺ + 4 H₂O", "highest_filled_eV": -12.009, "imaginary_modes_counted_as_real_per_cm": ["22i"]}}, "mechanism": "associative: the centre takes a new group, and the bond breaks afterwards", "lowest_path_found": [{"point": "the reactants' complex", "molecules": "Si₃H₉N₂F₂⁺ + H₃PO₄ + 4 H₂O", "free_energy_at_25_C_kJ_per_mol": {"ωB97M-V": 16.4, "PBE0-D3(BJ)": 16.8, "r²SCAN-D4": 16.9, "LC-ωPBE-D3(BJ)": 17.7, "ωB97M-V in C-PCM": 27.3}, "energy_without_thermal_terms_by_ωB97M-V_kJ_per_mol": -74.6, "centre": "Si2", "centre's_charge": 1.97, "centre's_neighbours": [{"atoms": "Si2–N5", "group": "N(Si)(Si), which leaves", "length_ang": 1.677, "bond_order": 0.85, "charge": -1.33, "hydrogen_bonds_accepted": 0}, {"atoms": "Si2–N1", "group": "NH₃", "length_ang": 1.801, "bond_order": 0.6, "charge": -0.81, "hydrogen_bonds_accepted": 0, "angle_from_the_leaving_atom": 120}, {"atoms": "Si2–F3", "group": "F", "length_ang": 1.588, "bond_order": 0.67, "charge": -0.55, "hydrogen_bonds_accepted": 0, "angle_from_the_leaving_atom": 118}, {"atoms": "Si2–F4", "group": "F", "length_ang": 1.617, "bond_order": 0.62, "charge": -0.58, "hydrogen_bonds_accepted": 0, "angle_from_the_leaving_atom": 106}], "imaginary_modes_counted_as_real_per_cm": ["19i"]}, {"point": "held point 1", "what": "No clearly lower saddle was found for this part, in which Si2–O12 forms. So B3LYP-D4 held that bond at a series of lengths, and relaxed each structure from its neighbour, starting from an arrangement that the learned potential had searched for. This is that scan's highest point.", "scan's_lengths_ang": [1.8, 1.88, 2.04, 2.21, 2.38, 2.54, 2.7, 2.86, 3.02, 3.18], "scan's_B3LYP-D4_energies_above_a_minimum_with_the_bond_whole_kJ_per_mol": [8.2, 10.3, 19.4, 29.9, 33.3, 39.6, 40.2, 41.6, 42.7, 42.4], "free_energy_at_25_C_kJ_per_mol": {"ωB97M-V": 18.7, "PBE0-D3(BJ)": 15.2, "r²SCAN-D4": 16.8, "LC-ωPBE-D3(BJ)": 19.2, "ωB97M-V in C-PCM": 23.9}, "energy_without_thermal_terms_by_ωB97M-V_kJ_per_mol": -68.1, "centre": "Si2", "centre's_charge": 2.0, "centre's_neighbours": [{"atoms": "Si2–N5", "group": "N(Si)(Si), which leaves", "length_ang": 1.668, "bond_order": 0.87, "charge": -1.34, "hydrogen_bonds_accepted": 0}, {"atoms": "Si2–N1", "group": "NH₃", "length_ang": 1.795, "bond_order": 0.59, "charge": -0.81, "hydrogen_bonds_accepted": 0, "angle_from_the_leaving_atom": 116}, {"atoms": "Si2–F3", "group": "F", "length_ang": 1.586, "bond_order": 0.68, "charge": -0.55, "hydrogen_bonds_accepted": 0, "angle_from_the_leaving_atom": 115}, {"atoms": "Si2–F4", "group": "F", "length_ang": 1.595, "bond_order": 0.66, "charge": -0.56, "hydrogen_bonds_accepted": 0, "angle_from_the_leaving_atom": 111}, {"atoms": "Si2–O12", "group": "O(P)", "length_ang": 3.02, "bond_order": 0.03, "charge": -1.02, "hydrogen_bonds_accepted": 1, "angle_from_the_leaving_atom": 78}]}, {"point": "intermediate 1", "what": "an adduct", "molecules": "Si₃H₁₂PN₂O₄F₂⁺ + 4 H₂O", "free_energy_at_25_C_kJ_per_mol": {"ωB97M-V": -15.6, "PBE0-D3(BJ)": -18.0, "r²SCAN-D4": -16.5, "LC-ωPBE-D3(BJ)": -17.3, "ωB97M-V in C-PCM": -3.8}, "energy_without_thermal_terms_by_ωB97M-V_kJ_per_mol": -115.0, "centre": "Si2", "centre's_charge": 1.91, "centre's_neighbours": [{"atoms": "Si2–N5", "group": "N(Si)(Si), which leaves", "length_ang": 1.72, "bond_order": 0.79, "charge": -1.32, "hydrogen_bonds_accepted": 0}, {"atoms": "Si2–N1", "group": "NH₃", "length_ang": 1.848, "bond_order": 0.55, "charge": -0.79, "hydrogen_bonds_accepted": 0, "angle_from_the_leaving_atom": 118}, {"atoms": "Si2–F3", "group": "F", "length_ang": 1.639, "bond_order": 0.61, "charge": -0.57, "hydrogen_bonds_accepted": 1, "angle_from_the_leaving_atom": 124}, {"atoms": "Si2–F4", "group": "F", "length_ang": 1.687, "bond_order": 0.52, "charge": -0.61, "hydrogen_bonds_accepted": 0, "angle_from_the_leaving_atom": 94}, {"atoms": "Si2–O12", "group": "O(P)", "length_ang": 1.798, "bond_order": 0.47, "charge": -0.96, "hydrogen_bonds_accepted": 0, "angle_from_the_leaving_atom": 92}]}, {"point": "saddle 1", "what": "Between the two ends of its descents, Si2–O15 forms.", "unstable_mode_per_cm": "51i", "that_mode_mostly_changes": ["Si2–O15"], "free_energy_at_25_C_kJ_per_mol": {"ωB97M-V": -5.3, "PBE0-D3(BJ)": -3.5, "r²SCAN-D4": -8.9, "LC-ωPBE-D3(BJ)": -5.8, "ωB97M-V in C-PCM": 1.5}, "energy_without_thermal_terms_by_ωB97M-V_kJ_per_mol": -97.4, "centre": "Si2", "centre's_charge": 1.91, "centre's_neighbours": [{"atoms": "Si2–N5", "group": "N(Si)(Si), which leaves", "length_ang": 1.728, "bond_order": 0.72, "charge": -1.34, "hydrogen_bonds_accepted": 0}, {"atoms": "Si2–N1", "group": "NH₃", "length_ang": 1.908, "bond_order": 0.5, "charge": -0.76, "hydrogen_bonds_accepted": 0, "angle_from_the_leaving_atom": 104}, {"atoms": "Si2–F3", "group": "F", "length_ang": 1.662, "bond_order": 0.55, "charge": -0.6, "hydrogen_bonds_accepted": 0, "angle_from_the_leaving_atom": 101}, {"atoms": "Si2–F4", "group": "F", "length_ang": 1.664, "bond_order": 0.54, "charge": -0.61, "hydrogen_bonds_accepted": 0, "angle_from_the_leaving_atom": 101}, {"atoms": "Si2–O12", "group": "O(P)", "length_ang": 1.728, "bond_order": 0.57, "charge": -0.94, "hydrogen_bonds_accepted": 0, "angle_from_the_leaving_atom": 107}, {"atoms": "Si2–O15", "group": "OH₂", "length_ang": 2.891, "bond_order": 0.07, "charge": -0.73, "hydrogen_bonds_accepted": 1, "angle_from_the_leaving_atom": 179}]}, {"point": "intermediate 2", "what": "an adduct", "molecules": "Si₃H₁₄PN₂O₅F₂⁺ + 3 H₂O", "free_energy_at_25_C_kJ_per_mol": {"ωB97M-V": -25.2, "PBE0-D3(BJ)": -18.4, "r²SCAN-D4": -24.1, "LC-ωPBE-D3(BJ)": -24.9, "ωB97M-V in C-PCM": -13.4}, "energy_without_thermal_terms_by_ωB97M-V_kJ_per_mol": -129.3, "centre": "Si2", "centre's_charge": 1.86, "centre's_neighbours": [{"atoms": "Si2–N5", "group": "N(Si)(Si), which leaves", "length_ang": 1.79, "bond_order": 0.64, "charge": -1.33, "hydrogen_bonds_accepted": 0}, {"atoms": "Si2–N1", "group": "NH₃", "length_ang": 1.94, "bond_order": 0.46, "charge": -0.76, "hydrogen_bonds_accepted": 0, "angle_from_the_leaving_atom": 93}, {"atoms": "Si2–F3", "group": "F", "length_ang": 1.68, "bond_order": 0.51, "charge": -0.62, "hydrogen_bonds_accepted": 0, "angle_from_the_leaving_atom": 95}, {"atoms": "Si2–F4", "group": "F", "length_ang": 1.678, "bond_order": 0.51, "charge": -0.62, "hydrogen_bonds_accepted": 0, "angle_from_the_leaving_atom": 95}, {"atoms": "Si2–O12", "group": "O(P)", "length_ang": 1.803, "bond_order": 0.48, "charge": -0.94, "hydrogen_bonds_accepted": 0, "angle_from_the_leaving_atom": 94}, {"atoms": "Si2–O15", "group": "OH₂", "length_ang": 1.915, "bond_order": 0.4, "charge": -0.69, "hydrogen_bonds_accepted": 0, "angle_from_the_leaving_atom": 178}]}, {"point": "saddle 2", "what": "Between the two ends of its descents, H30 moves from O13 to N5.", "unstable_mode_per_cm": "995i", "that_mode_mostly_changes": ["N5–H30", "O13–H30"], "free_energy_at_25_C_kJ_per_mol": {"ωB97M-V": 4.7, "PBE0-D3(BJ)": 5.3, "r²SCAN-D4": -0.5, "LC-ωPBE-D3(BJ)": -2.4, "ωB97M-V in C-PCM": 16.9}, "energy_without_thermal_terms_by_ωB97M-V_kJ_per_mol": -94.6, "centre": "Si2", "centre's_charge": 1.86, "centre's_neighbours": [{"atoms": "Si2–N5", "group": "N(Si)(Si), which leaves", "length_ang": 1.865, "bond_order": 0.56, "charge": -1.22, "hydrogen_bonds_accepted": 1}, {"atoms": "Si2–N1", "group": "NH₃", "length_ang": 1.941, "bond_order": 0.47, "charge": -0.76, "hydrogen_bonds_accepted": 0, "angle_from_the_leaving_atom": 94}, {"atoms": "Si2–F3", "group": "F", "length_ang": 1.669, "bond_order": 0.55, "charge": -0.62, "hydrogen_bonds_accepted": 0, "angle_from_the_leaving_atom": 95}, {"atoms": "Si2–F4", "group": "F", "length_ang": 1.676, "bond_order": 0.52, "charge": -0.61, "hydrogen_bonds_accepted": 0, "angle_from_the_leaving_atom": 95}, {"atoms": "Si2–O12", "group": "O(P)", "length_ang": 1.755, "bond_order": 0.52, "charge": -0.97, "hydrogen_bonds_accepted": 0, "angle_from_the_leaving_atom": 91}, {"atoms": "Si2–O15", "group": "OH₂", "length_ang": 1.931, "bond_order": 0.39, "charge": -0.68, "hydrogen_bonds_accepted": 0, "angle_from_the_leaving_atom": 178}], "other_changing_bonds": [{"atoms": "N5–H30", "length_ang": 1.341, "bond_order": 0.38}, {"atoms": "O13–H30", "length_ang": 1.196, "bond_order": 0.44}]}, {"point": "intermediate 3", "what": "an adduct", "molecules": "Si₃H₁₄PN₂O₅F₂⁺ + 3 H₂O", "free_energy_at_25_C_kJ_per_mol": {"ωB97M-V": -45.9, "PBE0-D3(BJ)": -42.6, "r²SCAN-D4": -47.2, "LC-ωPBE-D3(BJ)": -53.6, "ωB97M-V in C-PCM": -32.3}, "energy_without_thermal_terms_by_ωB97M-V_kJ_per_mol": -153.9, "centre": "Si2", "centre's_charge": 1.88, "centre's_neighbours": [{"atoms": "Si2–N5", "group": "NH(Si)(Si), which leaves", "length_ang": 1.94, "bond_order": 0.48, "charge": -1.08, "hydrogen_bonds_accepted": 0}, {"atoms": "Si2–N1", "group": "NH₃", "length_ang": 1.915, "bond_order": 0.49, "charge": -0.75, "hydrogen_bonds_accepted": 0, "angle_from_the_leaving_atom": 178}, {"atoms": "Si2–F3", "group": "F", "length_ang": 1.685, "bond_order": 0.52, "charge": -0.6, "hydrogen_bonds_accepted": 1, "angle_from_the_leaving_atom": 89}, {"atoms": "Si2–F4", "group": "F", "length_ang": 1.677, "bond_order": 0.52, "charge": -0.61, "hydrogen_bonds_accepted": 0, "angle_from_the_leaving_atom": 90}, {"atoms": "Si2–O12", "group": "O(P)", "length_ang": 1.711, "bond_order": 0.55, "charge": -0.98, "hydrogen_bonds_accepted": 0, "angle_from_the_leaving_atom": 89}, {"atoms": "Si2–O15", "group": "OH₂", "length_ang": 1.832, "bond_order": 0.44, "charge": -0.7, "hydrogen_bonds_accepted": 0, "angle_from_the_leaving_atom": 91}]}, {"point": "saddle 3", "what": "Between the two ends of its descents, H35 moves from O15 to O13.", "unstable_mode_per_cm": "480i", "that_mode_mostly_changes": ["O15–H35", "O13–H35"], "free_energy_at_25_C_kJ_per_mol": {"ωB97M-V": -49.4, "PBE0-D3(BJ)": -48.5, "r²SCAN-D4": -54.4, "LC-ωPBE-D3(BJ)": -58.9, "ωB97M-V in C-PCM": -36.5}, "energy_without_thermal_terms_by_ωB97M-V_kJ_per_mol": -151.3, "note": "By ωB97M-V, with the thermal terms, it lies under a neighbouring minimum, and so is no barrier from that side.", "centre": "Si2", "centre's_charge": 1.87, "centre's_neighbours": [{"atoms": "Si2–N5", "group": "NH(Si)(Si), which leaves", "length_ang": 1.949, "bond_order": 0.47, "charge": -1.08, "hydrogen_bonds_accepted": 0}, {"atoms": "Si2–N1", "group": "NH₃", "length_ang": 1.92, "bond_order": 0.48, "charge": -0.75, "hydrogen_bonds_accepted": 0, "angle_from_the_leaving_atom": 177}, {"atoms": "Si2–F3", "group": "F", "length_ang": 1.696, "bond_order": 0.51, "charge": -0.6, "hydrogen_bonds_accepted": 1, "angle_from_the_leaving_atom": 89}, {"atoms": "Si2–F4", "group": "F", "length_ang": 1.683, "bond_order": 0.52, "charge": -0.61, "hydrogen_bonds_accepted": 0, "angle_from_the_leaving_atom": 90}, {"atoms": "Si2–O12", "group": "O(P)", "length_ang": 1.722, "bond_order": 0.54, "charge": -0.98, "hydrogen_bonds_accepted": 0, "angle_from_the_leaving_atom": 89}, {"atoms": "Si2–O15", "group": "OH", "length_ang": 1.786, "bond_order": 0.5, "charge": -0.77, "hydrogen_bonds_accepted": 1, "angle_from_the_leaving_atom": 92}], "other_changing_bonds": [{"atoms": "O13–H35", "length_ang": 1.2, "bond_order": 0.43}, {"atoms": "O15–H35", "length_ang": 1.215, "bond_order": 0.41}]}, {"point": "intermediate 4", "what": "an adduct", "molecules": "Si₃H₁₃PN₂O₅F₂ + H₃O⁺ + 2 H₂O", "free_energy_at_25_C_kJ_per_mol": {"ωB97M-V": -46.9, "PBE0-D3(BJ)": -45.3, "r²SCAN-D4": -50.9, "LC-ωPBE-D3(BJ)": -55.6, "ωB97M-V in C-PCM": -36.1}, "energy_without_thermal_terms_by_ωB97M-V_kJ_per_mol": -152.4, "centre": "Si2", "centre's_charge": 1.87, "centre's_neighbours": [{"atoms": "Si2–N5", "group": "NH(Si)(Si), which leaves", "length_ang": 1.956, "bond_order": 0.46, "charge": -1.08, "hydrogen_bonds_accepted": 0}, {"atoms": "Si2–N1", "group": "NH₃", "length_ang": 1.924, "bond_order": 0.48, "charge": -0.75, "hydrogen_bonds_accepted": 0, "angle_from_the_leaving_atom": 176}, {"atoms": "Si2–F3", "group": "F", "length_ang": 1.704, "bond_order": 0.5, "charge": -0.6, "hydrogen_bonds_accepted": 1, "angle_from_the_leaving_atom": 88}, {"atoms": "Si2–F4", "group": "F", "length_ang": 1.688, "bond_order": 0.51, "charge": -0.62, "hydrogen_bonds_accepted": 0, "angle_from_the_leaving_atom": 91}, {"atoms": "Si2–O12", "group": "O(P)", "length_ang": 1.732, "bond_order": 0.53, "charge": -0.98, "hydrogen_bonds_accepted": 0, "angle_from_the_leaving_atom": 88}, {"atoms": "Si2–O15", "group": "OH", "length_ang": 1.753, "bond_order": 0.54, "charge": -0.82, "hydrogen_bonds_accepted": 1, "angle_from_the_leaving_atom": 92}]}, {"point": "saddle 4", "what": "Between the two ends of its descents, Si2–N5 breaks.", "unstable_mode_per_cm": "41i", "that_mode_mostly_changes": ["Si2–N5"], "free_energy_at_25_C_kJ_per_mol": {"ωB97M-V": -14.5, "PBE0-D3(BJ)": -15.5, "r²SCAN-D4": -20.0, "LC-ωPBE-D3(BJ)": -16.0, "ωB97M-V in C-PCM": -1.6}, "energy_without_thermal_terms_by_ωB97M-V_kJ_per_mol": -115.9, "centre": "Si2", "centre's_charge": 1.97, "centre's_neighbours": [{"atoms": "Si2–N5", "group": "NH(Si)(Si), which leaves", "length_ang": 3.203, "bond_order": 0.03, "charge": -1.19, "hydrogen_bonds_accepted": 0}, {"atoms": "Si2–N1", "group": "NH₃", "length_ang": 1.874, "bond_order": 0.53, "charge": -0.77, "hydrogen_bonds_accepted": 0, "angle_from_the_leaving_atom": 77}, {"atoms": "Si2–F3", "group": "F", "length_ang": 1.618, "bond_order": 0.62, "charge": -0.59, "hydrogen_bonds_accepted": 0, "angle_from_the_leaving_atom": 175}, {"atoms": "Si2–F4", "group": "F", "length_ang": 1.67, "bond_order": 0.55, "charge": -0.62, "hydrogen_bonds_accepted": 0, "angle_from_the_leaving_atom": 89}, {"atoms": "Si2–O12", "group": "O(P)", "length_ang": 1.734, "bond_order": 0.54, "charge": -0.98, "hydrogen_bonds_accepted": 0, "angle_from_the_leaving_atom": 76}, {"atoms": "Si2–O15", "group": "OH", "length_ang": 1.687, "bond_order": 0.68, "charge": -0.83, "hydrogen_bonds_accepted": 1, "angle_from_the_leaving_atom": 69}]}, {"point": "the products' complex", "molecules": "SiH₆PNO₅F₂ + Si₂H₈N⁺ + 3 H₂O", "free_energy_at_25_C_kJ_per_mol": {"ωB97M-V": -52.5, "PBE0-D3(BJ)": -54.8, "r²SCAN-D4": -56.9, "LC-ωPBE-D3(BJ)": -56.8, "ωB97M-V in C-PCM": -46.0}, "energy_without_thermal_terms_by_ωB97M-V_kJ_per_mol": -150.5, "centre": "Si2", "centre's_charge": 1.97, "centre's_neighbours": [{"atoms": "Si2–N5", "group": "NH₂(Si)(Si), which leaves", "length_ang": 3.864, "bond_order": 0, "charge": -0.95, "hydrogen_bonds_accepted": 0}, {"atoms": "Si2–N1", "group": "NH₃", "length_ang": 1.92, "bond_order": 0.47, "charge": -0.78, "hydrogen_bonds_accepted": 0}, {"atoms": "Si2–F3", "group": "F", "length_ang": 1.696, "bond_order": 0.52, "charge": -0.61, "hydrogen_bonds_accepted": 1}, {"atoms": "Si2–F4", "group": "F", "length_ang": 1.627, "bond_order": 0.61, "charge": -0.59, "hydrogen_bonds_accepted": 0}, {"atoms": "Si2–O12", "group": "O(P)", "length_ang": 1.661, "bond_order": 0.63, "charge": -0.98, "hydrogen_bonds_accepted": 0}, {"atoms": "Si2–O15", "group": "OH", "length_ang": 1.657, "bond_order": 0.72, "charge": -0.88, "hydrogen_bonds_accepted": 1}]}], "another_path": {"mechanism": "associative: the centre takes a new group, and the bond breaks afterwards", "points": ["the reactants' complex", "held point 1", "intermediate 1", {"point": "saddle 5", "what": "Between the two ends of its descents, H25 moves from O13 to N5.", "unstable_mode_per_cm": "730i", "that_mode_mostly_changes": ["N5–H25", "O13–H25"], "free_energy_at_25_C_kJ_per_mol": {"ωB97M-V": 23.1, "PBE0-D3(BJ)": 13.7, "r²SCAN-D4": 9.4, "LC-ωPBE-D3(BJ)": 17.5, "ωB97M-V in C-PCM": 35.3}, "energy_without_thermal_terms_by_ωB97M-V_kJ_per_mol": -76.9, "centre": "Si2", "centre's_charge": 1.93, "centre's_neighbours": [{"atoms": "Si2–N5", "group": "N(Si)(Si), which leaves", "length_ang": 1.85, "bond_order": 0.6, "charge": -1.23, "hydrogen_bonds_accepted": 1}, {"atoms": "Si2–N1", "group": "NH₃", "length_ang": 1.927, "bond_order": 0.49, "charge": -0.76, "hydrogen_bonds_accepted": 0, "angle_from_the_leaving_atom": 174}, {"atoms": "Si2–F3", "group": "F", "length_ang": 1.636, "bond_order": 0.6, "charge": -0.58, "hydrogen_bonds_accepted": 0, "angle_from_the_leaving_atom": 92}, {"atoms": "Si2–F4", "group": "F", "length_ang": 1.634, "bond_order": 0.59, "charge": -0.57, "hydrogen_bonds_accepted": 0, "angle_from_the_leaving_atom": 91}, {"atoms": "Si2–O11", "group": "O(P)", "length_ang": 1.662, "bond_order": 0.64, "charge": -0.97, "hydrogen_bonds_accepted": 0, "angle_from_the_leaving_atom": 96}], "other_changing_bonds": [{"atoms": "N5–H25", "length_ang": 1.401, "bond_order": 0.34}, {"atoms": "O13–H25", "length_ang": 1.154, "bond_order": 0.49}]}, {"point": "intermediate 5", "what": "an adduct", "molecules": "Si₃H₁₂PN₂O₄F₂⁺ + 4 H₂O", "free_energy_at_25_C_kJ_per_mol": {"ωB97M-V": -4.1, "PBE0-D3(BJ)": -7.5, "r²SCAN-D4": -9.1, "LC-ωPBE-D3(BJ)": -7.1, "ωB97M-V in C-PCM": 0.7}, "energy_without_thermal_terms_by_ωB97M-V_kJ_per_mol": -108.9, "centre": "Si2", "centre's_charge": 1.95, "centre's_neighbours": [{"atoms": "Si2–N5", "group": "NH(Si)(Si), which leaves", "length_ang": 1.927, "bond_order": 0.5, "charge": -1.09, "hydrogen_bonds_accepted": 0}, {"atoms": "Si2–N1", "group": "NH₃", "length_ang": 1.892, "bond_order": 0.52, "charge": -0.77, "hydrogen_bonds_accepted": 0, "angle_from_the_leaving_atom": 175}, {"atoms": "Si2–F3", "group": "F", "length_ang": 1.623, "bond_order": 0.61, "charge": -0.57, "hydrogen_bonds_accepted": 0, "angle_from_the_leaving_atom": 88}, {"atoms": "Si2–F4", "group": "F", "length_ang": 1.621, "bond_order": 0.61, "charge": -0.57, "hydrogen_bonds_accepted": 0, "angle_from_the_leaving_atom": 89}, {"atoms": "Si2–O11", "group": "O(P)", "length_ang": 1.644, "bond_order": 0.67, "charge": -0.97, "hydrogen_bonds_accepted": 0, "angle_from_the_leaving_atom": 93}]}, {"point": "saddle 6", "what": "Between the two ends of its descents, Si2–O15 forms.", "unstable_mode_per_cm": "82i", "that_mode_mostly_changes": ["Si2–O15"], "free_energy_at_25_C_kJ_per_mol": {"ωB97M-V": 9.9, "PBE0-D3(BJ)": 11.2, "r²SCAN-D4": 8.2, "LC-ωPBE-D3(BJ)": 8.6, "ωB97M-V in C-PCM": 13.6}, "energy_without_thermal_terms_by_ωB97M-V_kJ_per_mol": -94.2, "centre": "Si2", "centre's_charge": 1.93, "centre's_neighbours": [{"atoms": "Si2–N5", "group": "NH(Si)(Si), which leaves", "length_ang": 1.921, "bond_order": 0.51, "charge": -1.09, "hydrogen_bonds_accepted": 0}, {"atoms": "Si2–N1", "group": "NH₃", "length_ang": 1.886, "bond_order": 0.52, "charge": -0.76, "hydrogen_bonds_accepted": 0, "angle_from_the_leaving_atom": 173}, {"atoms": "Si2–F3", "group": "F", "length_ang": 1.621, "bond_order": 0.6, "charge": -0.58, "hydrogen_bonds_accepted": 0, "angle_from_the_leaving_atom": 93}, {"atoms": "Si2–F4", "group": "F", "length_ang": 1.636, "bond_order": 0.58, "charge": -0.57, "hydrogen_bonds_accepted": 0, "angle_from_the_leaving_atom": 88}, {"atoms": "Si2–O12", "group": "O(P)", "length_ang": 1.656, "bond_order": 0.65, "charge": -0.97, "hydrogen_bonds_accepted": 0, "angle_from_the_leaving_atom": 88}, {"atoms": "Si2–O15", "group": "OH₂", "length_ang": 2.834, "bond_order": 0.07, "charge": -0.75, "hydrogen_bonds_accepted": 1, "angle_from_the_leaving_atom": 93}]}, "intermediate 3", "saddle 3", "intermediate 4", "saddle 4", "the products' complex"]}, "ways_into_side_wells": [{"from": "intermediate 2", "to": "an adduct", "point": "saddle 7", "what": "Between the two ends of its descents, Si2–O12 breaks.", "unstable_mode_per_cm": "18i", "that_mode_mostly_changes": ["Si2–O12"], "free_energy_at_25_C_kJ_per_mol": {"ωB97M-V": 16.8, "PBE0-D3(BJ)": 24.3, "r²SCAN-D4": 16.1, "LC-ωPBE-D3(BJ)": 20.1, "ωB97M-V in C-PCM": 26.2}, "energy_without_thermal_terms_by_ωB97M-V_kJ_per_mol": -78.0, "centre": "Si2", "centre's_charge": 1.9, "centre's_neighbours": [{"atoms": "Si2–N5", "group": "N(Si)(Si), which leaves", "length_ang": 1.738, "bond_order": 0.71, "charge": -1.34, "hydrogen_bonds_accepted": 0}, {"atoms": "Si2–N1", "group": "NH₃", "length_ang": 1.898, "bond_order": 0.5, "charge": -0.76, "hydrogen_bonds_accepted": 0, "angle_from_the_leaving_atom": 102}, {"atoms": "Si2–F3", "group": "F", "length_ang": 1.658, "bond_order": 0.55, "charge": -0.6, "hydrogen_bonds_accepted": 0, "angle_from_the_leaving_atom": 101}, {"atoms": "Si2–F4", "group": "F", "length_ang": 1.658, "bond_order": 0.55, "charge": -0.6, "hydrogen_bonds_accepted": 0, "angle_from_the_leaving_atom": 100}, {"atoms": "Si2–O12", "group": "O(P)", "length_ang": 2.577, "bond_order": 0.12, "charge": -1.01, "hydrogen_bonds_accepted": 0, "angle_from_the_leaving_atom": 175}, {"atoms": "Si2–O15", "group": "OH₂", "length_ang": 1.769, "bond_order": 0.53, "charge": -0.7, "hydrogen_bonds_accepted": 0, "angle_from_the_leaving_atom": 105}], "other_imaginary_modes_counted_as_real_per_cm": ["54i"]}, {"from": "an adduct", "to": "an adduct", "point": "saddle 8", "what": "Between the two ends of its descents, H35 moves from O15 to O16.", "unstable_mode_per_cm": "340i", "that_mode_mostly_changes": ["O16–H35", "O15–H35"], "free_energy_at_25_C_kJ_per_mol": {"ωB97M-V": 2.1, "PBE0-D3(BJ)": -1.6, "r²SCAN-D4": -8.3, "LC-ωPBE-D3(BJ)": 2.8, "ωB97M-V in C-PCM": 12.0}, "energy_without_thermal_terms_by_ωB97M-V_kJ_per_mol": -97.0, "centre": "Si2", "centre's_charge": 1.91, "centre's_neighbours": [{"atoms": "Si2–N5", "group": "N(Si)(Si), which leaves", "length_ang": 1.722, "bond_order": 0.81, "charge": -1.31, "hydrogen_bonds_accepted": 0}, {"atoms": "Si2–N1", "group": "NH₃", "length_ang": 1.855, "bond_order": 0.54, "charge": -0.79, "hydrogen_bonds_accepted": 0, "angle_from_the_leaving_atom": 121}, {"atoms": "Si2–F3", "group": "F", "length_ang": 1.709, "bond_order": 0.48, "charge": -0.6, "hydrogen_bonds_accepted": 1, "angle_from_the_leaving_atom": 93}, {"atoms": "Si2–F4", "group": "F", "length_ang": 1.687, "bond_order": 0.51, "charge": -0.62, "hydrogen_bonds_accepted": 0, "angle_from_the_leaving_atom": 94}, {"atoms": "Si2–O15", "group": "OH₂", "length_ang": 1.712, "bond_order": 0.61, "charge": -0.75, "hydrogen_bonds_accepted": 0, "angle_from_the_leaving_atom": 126}], "other_changing_bonds": [{"atoms": "O15–H35", "length_ang": 1.151, "bond_order": 0.47}, {"atoms": "O16–H35", "length_ang": 1.273, "bond_order": 0.36}]}, {"from": "an adduct", "to": "an adduct", "point": "saddle 9", "what": "Between the two ends of its descents, H25 moves from O16 to O8 and H35 moves from O12 to N5.", "unstable_mode_per_cm": "601i", "that_mode_mostly_changes": ["N5–H35", "O12–H35"], "free_energy_at_25_C_kJ_per_mol": {"ωB97M-V": 27.6, "PBE0-D3(BJ)": 18.8, "r²SCAN-D4": 11.8, "LC-ωPBE-D3(BJ)": 21.9, "ωB97M-V in C-PCM": 36.1}, "energy_without_thermal_terms_by_ωB97M-V_kJ_per_mol": -67.3, "centre": "Si2", "centre's_charge": 1.92, "centre's_neighbours": [{"atoms": "Si2–N5", "group": "N(Si)(Si), which leaves", "length_ang": 1.851, "bond_order": 0.59, "charge": -1.24, "hydrogen_bonds_accepted": 1}, {"atoms": "Si2–N1", "group": "NH₃", "length_ang": 1.944, "bond_order": 0.48, "charge": -0.76, "hydrogen_bonds_accepted": 0, "angle_from_the_leaving_atom": 174}, {"atoms": "Si2–F3", "group": "F", "length_ang": 1.642, "bond_order": 0.58, "charge": -0.58, "hydrogen_bonds_accepted": 0, "angle_from_the_leaving_atom": 91}, {"atoms": "Si2–F4", "group": "F", "length_ang": 1.639, "bond_order": 0.58, "charge": -0.59, "hydrogen_bonds_accepted": 0, "angle_from_the_leaving_atom": 92}, {"atoms": "Si2–O15", "group": "OH", "length_ang": 1.648, "bond_order": 0.73, "charge": -0.87, "hydrogen_bonds_accepted": 1, "angle_from_the_leaving_atom": 94}], "other_changing_bonds": [{"atoms": "N5–H35", "length_ang": 1.409, "bond_order": 0.32}, {"atoms": "O8–H25", "length_ang": 1.428, "bond_order": 0.24}, {"atoms": "O12–H35", "length_ang": 1.133, "bond_order": 0.51}, {"atoms": "O16–H25", "length_ang": 1.059, "bond_order": 0.58}]}], "net_reaction": {"about": "That bond's reaction with the neutral reagent, between separate molecules in the continuum with no explicit water, each at 1 mol/L but for water, which is pure. Against eight measured equilibria, ωB97M-V's net reactions are 28 kJ/mol (109%) too favourable for the four in which HF replaces a borate's OH, and 6 (47%) off on average for the rest.", "smiles": "N[Si](F)(F)N([SiH3])[SiH3] + O=P(O)(O)O >> N[Si](F)(F)OP(=O)(O)O + [SiH3]N[SiH3]", "free_energy_at_25_C_kJ_per_mol": {"ωB97M-V": -27.3, "PBE0-D3(BJ)": -25.4, "r²SCAN-D4": -30.2, "LC-ωPBE-D3(BJ)": -24.3, "CCSD(T)": -29.4, "ωB97M-V in C-PCM": -30.3}, "energy_without_thermal_terms_by_ωB97M-V_kJ_per_mol": -20.5}, "other_saddles_or_held_points": {"about": "These are the structures' own B3LYP-D4 energies, with no thermal terms, above the reactants' complex. None is on the paths above.", "list": [{"between": ["the products' complex", "intermediate 3"], "is_a_saddle": true, "energy_kJ_per_mol": -14.9, "changing_bonds_ang": ["Si–N 3.06"]}, {"between": ["intermediate 4", "an adduct"], "is_a_saddle": true, "energy_kJ_per_mol": -1.1, "changing_bonds_ang": ["Si–O 2.87"]}, {"between": ["intermediate 3", "an adduct"], "is_a_saddle": true, "energy_kJ_per_mol": 3.3, "changing_bonds_ang": ["Si–O 2.93"]}]}, "starts_in_the_search": 9992, "doubts": ["Some of these results are doubtful; see the notes after them."], "series": ["Si–N(SiH₃)₂, with NH₂ or F on the centre, in which what changes is the number of F groups on the centre", "Si(NH₂)F₂–N(SiH₃)₂ with each etchant"], "structures_ang": {"the separate cluster": ["N 1.735 1.471 -0.707", "Si 0.326 1.342 0.193", "F 0.452 1.795 1.737", "F -0.692 2.445 -0.391", "N -0.315 -0.230 0.157", "Si -1.493 -0.810 1.329", "Si 0.149 -1.332 -1.137", "H 2.007 2.350 -1.144", "H 2.539 0.867 -0.544", "H -1.907 0.328 2.180", "H -2.674 -1.357 0.619", "H -0.908 -1.881 2.170", "H 1.595 -1.646 -1.083", "H -0.629 -2.575 -0.913", "H -0.184 -0.768 -2.466"], "the reactants' complex": ["N -0.236 0.166 2.140", "Si 0.110 -1.448 1.421", "F -1.236 -2.051 0.834", "F 0.265 -2.269 2.805", "N 1.537 -1.710 0.580", "Si 3.061 -1.853 1.463", "Si 1.624 -2.000 -1.161", "O -0.061 1.295 -2.800", "P -0.069 1.301 -1.245", "O -1.117 2.386 -0.790", "O 1.363 1.852 -0.937", "O -0.375 -0.018 -0.604", "O -2.811 -0.985 -1.606", "O -2.183 0.367 -3.860", "O 1.879 1.991 1.627", "O -2.601 1.425 1.162", "H -1.115 0.600 1.772", "H -0.344 0.105 3.162", "H 4.132 -1.338 0.580", "H 3.352 -3.259 1.828", "H 2.961 -1.024 2.687", "H 2.052 -0.808 -1.918", "H 2.682 -3.032 -1.315", "H 0.348 -2.542 -1.666", "H 1.781 2.884 1.997", "H -1.732 2.079 -0.055", "H 0.535 0.856 1.970", "H 1.598 1.923 0.040", "H -3.532 -0.618 -1.072", "H -1.988 -0.721 -1.138", "H -2.829 1.062 -4.060", "H -2.555 -0.133 -3.084", "H 2.765 1.693 1.891", "H -0.924 0.950 -3.255", "H -3.298 0.826 0.846", "H -3.040 2.048 1.763"], "held point 1": ["N -1.383 0.104 1.937", "Si -0.461 -1.431 2.066", "F -1.226 -2.426 1.095", "F -0.791 -1.891 3.557", "N 1.183 -1.334 1.809", "Si 2.270 -0.774 3.095", "Si 1.992 -1.839 0.310", "O -0.849 2.344 -1.450", "P 0.255 1.284 -1.088", "O 1.196 2.013 -0.073", "O 1.201 1.086 -2.315", "O -0.348 0.010 -0.585", "O -1.812 -1.229 -2.488", "O 0.465 -0.768 -3.939", "O 0.178 2.414 2.334", "O -2.884 1.302 -2.679", "H -2.293 0.088 2.417", "H -0.849 0.942 2.277", "H 2.796 -1.919 3.871", "H 1.499 0.131 3.976", "H 3.385 -0.056 2.438", "H 3.126 -2.696 0.735", "H 1.057 -2.616 -0.524", "H 2.540 -0.674 -0.408", "H -0.325 3.242 2.405", "H 0.814 2.190 0.841", "H -1.530 0.286 0.925", "H -0.402 -1.053 -3.559", "H -1.327 -0.934 -1.678", "H -2.238 -2.071 -2.270", "H 0.918 0.361 -2.985", "H 0.262 -0.431 -4.826", "H 0.837 2.450 3.047", "H -1.657 1.966 -1.948", "H -2.647 0.344 -2.714", "H -2.951 1.586 -3.604"], "intermediate 1": ["N -0.165 0.250 1.918", "Si 0.495 -1.108 0.853", "F 2.121 -1.209 0.668", "F 0.610 -2.078 2.228", "N -0.624 -2.144 0.056", "Si -1.173 -1.808 -1.579", "Si -1.234 -3.546 0.928", "O 0.395 2.129 -1.932", "P 1.317 1.080 -1.264", "O 2.332 1.757 -0.302", "O 2.103 0.434 -2.413", "O 0.448 0.076 -0.500", "O -2.546 1.312 0.709", "O 3.064 -1.855 -2.027", "O 1.076 2.926 1.593", "O -1.001 3.354 -0.166", "H -0.322 -0.044 2.887", "H 0.434 1.096 1.947", "H -2.007 -0.584 -1.658", "H -2.020 -2.952 -1.995", "H -0.056 -1.707 -2.544", "H -2.253 -4.192 0.068", "H -0.174 -4.545 1.205", "H -1.894 -3.162 2.197", "H 1.485 3.644 2.101", "H 1.916 2.263 0.491", "H -1.076 0.591 1.539", "H 2.498 -0.526 -2.266", "H -2.858 0.770 -0.035", "H -3.333 1.476 1.253", "H 2.510 -2.537 -2.441", "H 2.971 -1.999 -1.069", "H 0.316 3.313 1.099", "H -0.195 2.670 -1.283", "H -1.676 2.697 0.148", "H -1.482 4.159 -0.413"], "saddle 1": ["N -0.169 2.762 -0.669", "Si -0.488 0.963 -0.122", "F 1.028 1.040 0.554", "F -1.634 0.950 -1.328", "N -1.484 1.108 1.283", "Si -0.791 1.640 2.791", "Si -3.171 0.667 1.170", "O 1.932 -1.786 0.275", "P 0.461 -2.024 -0.111", "O 0.323 -2.937 -1.360", "O -0.208 -2.813 1.028", "O -0.276 -0.724 -0.431", "O 0.298 -2.275 3.443", "O 3.287 -0.341 -1.234", "O 1.178 0.759 -2.475", "O 0.134 -1.603 -3.569", "H 0.391 2.787 -1.529", "H 0.345 3.308 0.031", "H 0.047 2.846 2.590", "H 0.061 0.599 3.425", "H -1.891 1.966 3.728", "H -3.334 -0.624 0.461", "H -3.973 1.696 0.461", "H -3.705 0.524 2.546", "H -0.779 -1.542 -3.898", "H 0.242 -2.454 -2.254", "H -1.042 3.261 -0.872", "H 1.170 -2.613 3.708", "H 0.347 -1.313 3.579", "H 0.024 -2.568 2.011", "H 3.785 0.327 -0.736", "H 2.582 0.159 -1.732", "H 2.527 -1.163 -0.349", "H 0.784 -0.018 -2.931", "H 1.351 1.405 -3.177", "H 0.650 -1.969 -4.307"], "intermediate 2": ["N -0.209 2.729 -1.077", "Si -0.276 0.900 -0.434", "F 1.124 1.200 0.444", "F -1.487 0.591 -1.554", "N -1.393 1.313 0.903", "Si -0.734 1.806 2.422", "Si -3.093 1.073 0.677", "O 2.049 -1.859 0.537", "P 0.560 -2.128 0.160", "O 0.476 -3.011 -1.119", "O -0.010 -3.024 1.277", "O -0.228 -0.852 -0.013", "O -0.170 -2.059 3.618", "O 3.362 -0.284 -1.097", "O 0.914 0.515 -1.884", "O 0.160 -1.638 -3.321", "H 0.361 2.841 -1.921", "H 0.178 3.365 -0.374", "H 0.110 3.025 2.315", "H 0.104 0.757 3.070", "H -1.843 2.110 3.361", "H -3.440 -0.327 0.318", "H -3.665 1.959 -0.371", "H -3.795 1.387 1.948", "H -0.745 -1.637 -3.676", "H 0.339 -2.521 -1.994", "H -1.145 3.079 -1.304", "H -0.078 -2.622 2.230", "H -0.008 -1.099 3.579", "H -1.071 -2.146 3.971", "H 3.919 -0.727 -1.758", "H 3.938 0.364 -0.657", "H 2.592 -1.276 -0.083", "H 1.855 0.309 -1.635", "H 0.615 -0.206 -2.500", "H 0.733 -1.908 -4.058"], "saddle 2": ["N -0.062 0.658 -2.784", "Si -0.410 -0.322 -1.146", "F -0.719 -1.372 0.114", "F -2.025 -0.290 -1.592", "N -0.517 1.215 -0.096", "Si -2.036 2.144 -0.248", "Si 0.990 2.166 0.079", "O 3.703 -0.995 -1.516", "P 2.421 -1.483 -0.733", "O 1.985 -2.796 -1.287", "O 2.882 -1.486 0.759", "O 1.326 -0.400 -0.905", "O -0.682 0.434 2.310", "O -3.089 -0.579 2.673", "O -0.241 -1.878 -2.277", "O 1.100 -1.567 2.676", "H 0.929 0.882 -2.917", "H -0.578 1.541 -2.855", "H -3.168 1.333 0.242", "H -1.911 3.349 0.603", "H -2.249 2.567 -1.651", "H 1.648 2.384 -1.227", "H 1.899 1.500 1.031", "H 0.604 3.484 0.633", "H 1.539 -1.527 3.543", "H 0.546 -2.448 -2.010", "H -0.344 0.102 -3.596", "H 2.172 -1.533 1.477", "H -1.596 0.050 2.483", "H -0.616 0.750 1.158", "H -3.653 -0.277 1.942", "H -3.535 -0.266 3.476", "H 4.115 -0.174 -1.192", "H -1.029 -2.446 -2.310", "H -0.032 -0.303 2.470", "H 0.630 -2.419 2.669"], "intermediate 3": ["N -0.925 -2.202 1.297", "Si -0.011 -1.178 -0.039", "F 1.345 -1.138 0.960", "F 0.497 -2.595 -0.779", "N 0.955 -0.133 -1.358", "Si 2.334 -1.018 -2.150", "Si -0.052 0.804 -2.549", "O -2.716 1.512 1.419", "P -1.245 1.328 1.541", "O -0.478 2.661 1.198", "O -0.878 0.910 3.011", "O -0.671 0.273 0.581", "O -3.616 -0.148 -0.508", "O 1.926 2.120 0.232", "O -1.478 -1.253 -1.134", "O 1.626 0.298 3.283", "H -1.944 -2.206 1.175", "H -0.628 -3.183 1.302", "H 3.141 -1.696 -1.124", "H 3.135 0.029 -2.823", "H 1.773 -1.941 -3.153", "H 0.869 1.813 -3.120", "H -0.492 -0.128 -3.603", "H -1.169 1.465 -1.860", "H -1.626 -2.057 -1.658", "H 0.458 2.523 0.856", "H -0.749 -1.838 2.240", "H 0.109 0.720 3.169", "H -3.975 0.364 -1.250", "H -3.377 0.517 0.193", "H 2.368 2.827 -0.266", "H 2.549 1.871 0.934", "H 1.721 -0.206 2.450", "H 1.400 0.613 -0.779", "H -2.403 -0.785 -0.886", "H 2.226 1.056 3.196"], "saddle 3": ["N -0.899 -2.217 1.315", "Si -0.012 -1.196 -0.049", "F 1.365 -1.166 0.940", "F 0.511 -2.616 -0.785", "N 0.963 -0.139 -1.364", "Si 2.333 -1.019 -2.167", "Si -0.072 0.785 -2.538", "O -2.720 1.470 1.368", "P -1.244 1.328 1.531", "O -0.512 2.678 1.175", "O -0.908 0.963 3.022", "O -0.615 0.271 0.619", "O -3.536 -0.128 -0.534", "O 1.904 2.145 0.231", "O -1.465 -1.238 -1.088", "O 1.576 0.258 3.274", "H -1.919 -2.201 1.219", "H -0.618 -3.203 1.302", "H 3.147 -1.710 -1.154", "H 3.138 0.028 -2.837", "H 1.766 -1.932 -3.176", "H 0.838 1.779 -3.152", "H -0.551 -0.152 -3.571", "H -1.160 1.473 -1.828", "H -1.588 -2.023 -1.643", "H 0.427 2.553 0.836", "H -0.689 -1.865 2.255", "H 0.071 0.734 3.182", "H -3.845 0.392 -1.296", "H -3.304 0.534 0.197", "H 2.369 2.851 -0.246", "H 2.503 1.882 0.948", "H 1.662 -0.243 2.437", "H 1.407 0.608 -0.787", "H -2.516 -0.686 -0.830", "H 2.193 1.003 3.193"], "intermediate 4": ["N -0.873 -2.230 1.323", "Si 0.001 -1.212 -0.057", "F 1.389 -1.157 0.932", "F 0.566 -2.633 -0.770", "N 0.975 -0.143 -1.374", "Si 2.339 -1.018 -2.189", "Si -0.091 0.762 -2.532", "O -2.708 1.471 1.309", "P -1.232 1.333 1.510", "O -0.503 2.684 1.154", "O -0.943 0.997 3.016", "O -0.582 0.265 0.636", "O -3.541 -0.078 -0.512", "O 1.909 2.166 0.208", "O -1.432 -1.257 -1.066", "O 1.507 0.199 3.308", "H -1.880 -2.041 1.362", "H -0.770 -3.239 1.179", "H 3.175 -1.692 -1.184", "H 3.127 0.028 -2.882", "H 1.766 -1.943 -3.183", "H 0.799 1.761 -3.169", "H -0.578 -0.179 -3.556", "H -1.169 1.453 -1.812", "H -1.522 -2.035 -1.636", "H 0.437 2.561 0.815", "H -0.499 -2.028 2.255", "H 0.024 0.730 3.198", "H -3.837 0.438 -1.283", "H -3.263 0.596 0.233", "H 2.353 2.874 -0.288", "H 2.529 1.925 0.916", "H 1.607 -0.280 2.458", "H 1.419 0.606 -0.802", "H -2.650 -0.606 -0.787", "H 2.151 0.924 3.271"], "saddle 4": ["N 1.153 -1.287 0.896", "Si -0.547 -1.717 0.236", "F -1.327 -2.259 1.546", "F 0.108 -3.183 -0.223", "N 0.895 -0.367 -2.285", "Si 0.997 1.335 -1.944", "Si 2.134 -1.360 -2.986", "O -3.152 1.127 0.596", "P -1.777 1.001 1.168", "O -1.039 2.377 1.067", "O -1.857 0.577 2.676", "O -0.890 -0.028 0.426", "O 1.345 2.459 2.184", "O -3.512 -0.152 -1.509", "O -1.558 -1.737 -1.114", "O 0.614 0.106 3.402", "H 1.067 -0.878 1.849", "H 1.784 -2.093 0.952", "H 1.610 1.564 -0.610", "H -0.362 1.917 -1.981", "H 1.860 2.023 -2.940", "H 2.196 -1.265 -4.469", "H 3.433 -0.899 -2.436", "H 1.902 -2.779 -2.624", "H -1.579 -2.573 -1.605", "H -0.119 2.429 1.477", "H 1.625 -0.574 0.329", "H -0.956 0.369 3.089", "H 1.543 3.276 2.670", "H 2.052 2.370 1.523", "H -3.421 0.449 -0.642", "H -3.363 0.412 -2.290", "H 1.027 0.965 3.153", "H -0.059 -0.697 -2.445", "H -2.726 -0.816 -1.441", "H 0.901 -0.093 4.306"], "the products' complex": ["N -1.804 -0.264 -2.051", "Si -0.112 0.561 -1.673", "F 1.379 1.315 -1.378", "F -0.595 1.814 -2.591", "N 2.124 1.187 1.415", "Si 2.939 -0.423 1.093", "Si 3.009 2.473 2.371", "O -1.958 -1.035 1.080", "P -1.266 0.346 1.260", "O -0.335 0.452 2.415", "O -2.426 1.388 1.367", "O -0.484 0.665 -0.058", "O -3.846 1.521 -0.820", "O -0.536 -3.105 0.847", "O 0.608 -0.775 -2.338", "O -0.069 -3.407 -1.785", "H -1.928 -0.432 -3.054", "H -1.914 -1.172 -1.587", "H 3.417 -0.889 2.408", "H 4.043 -0.139 0.158", "H 1.904 -1.297 0.518", "H 4.317 2.644 1.710", "H 3.132 1.931 3.736", "H 2.168 3.682 2.302", "H 0.144 -2.492 -2.077", "H 1.199 0.976 1.894", "H -2.596 0.326 -1.743", "H -3.025 1.464 0.554", "H 1.840 1.564 0.491", "H -0.355 -3.246 -0.123", "H -4.763 1.212 -0.742", "H 0.334 -2.972 1.256", "H -1.347 -1.876 0.995", "H -3.908 2.415 -1.197", "H 1.577 -0.758 -2.373", "H -0.866 -3.653 -2.279"], "saddle 5": ["N -0.517 -1.947 2.071", "Si 0.648 -0.978 0.881", "F 1.577 -2.325 0.894", "F 0.654 0.192 2.021", "N 1.907 -0.056 -0.112", "Si 2.640 -0.994 -1.446", "Si 3.126 0.833 0.846", "O -1.901 -0.453 -2.315", "P -1.802 -0.166 -0.786", "O -3.064 -0.871 -0.221", "O -0.540 -0.957 -0.281", "O -1.670 1.281 -0.429", "O 0.742 1.882 -1.301", "O -2.364 2.004 2.156", "O -0.031 0.848 -3.668", "O -3.127 -0.564 2.320", "H -0.065 -2.148 2.971", "H -1.397 -1.447 2.286", "H 3.825 -1.740 -0.967", "H 3.056 -0.028 -2.488", "H 1.628 -1.920 -1.995", "H 2.576 2.136 1.273", "H 3.553 0.032 2.014", "H 4.287 1.054 -0.050", "H 1.263 0.999 -0.773", "H -3.181 -0.788 0.798", "H -0.790 -2.854 1.678", "H -2.050 1.851 1.235", "H -0.184 1.886 -0.916", "H -1.214 0.019 -2.882", "H -1.564 2.204 2.667", "H 0.604 0.272 -4.127", "H 0.593 1.613 -2.251", "H -0.364 1.460 -4.346", "H -3.935 -0.736 2.828", "H -2.917 0.405 2.416"], "intermediate 5": ["N -0.267 -1.683 2.025", "Si 0.838 -0.878 0.716", "F 1.803 -2.181 0.793", "F 1.025 0.397 1.699", "N 2.093 -0.086 -0.513", "Si 2.631 -1.208 -1.851", "Si 3.501 0.763 0.284", "O -1.145 0.441 -2.387", "P -1.591 -0.064 -0.981", "O -2.688 -1.106 -1.313", "O -0.366 -0.886 -0.404", "O -1.978 1.006 -0.019", "O 0.852 2.037 -1.972", "O -3.873 -2.043 0.732", "O -0.358 3.244 0.082", "O -2.712 -0.174 2.342", "H 0.226 -1.846 2.910", "H -1.110 -1.116 2.251", "H 3.827 -1.916 -1.356", "H 2.955 -0.341 -3.000", "H 1.524 -2.131 -2.156", "H 3.047 2.104 0.686", "H 3.924 -0.072 1.424", "H 4.565 0.840 -0.740", "H 1.589 0.688 -1.009", "H -3.201 -1.500 -0.499", "H -0.612 -2.599 1.715", "H -3.595 -1.410 1.441", "H 1.298 2.573 -2.645", "H -0.371 1.102 -2.352", "H -4.838 -1.968 0.674", "H -1.014 2.509 0.118", "H 0.487 2.655 -1.280", "H -0.876 4.043 -0.093", "H -3.059 0.353 3.078", "H -2.530 0.451 1.602"], "saddle 6": ["N -0.176 -1.934 1.838", "Si 0.252 -1.278 0.121", "F 1.721 -1.964 0.128", "F -0.790 -2.386 -0.484", "N 0.455 -0.596 -1.663", "Si 2.027 0.282 -1.973", "Si 0.084 -1.783 -3.002", "O 0.474 2.770 0.873", "P 0.121 1.478 1.659", "O 1.265 1.447 2.725", "O -1.264 1.407 2.195", "O 0.388 0.274 0.680", "O -1.130 3.535 -0.938", "O -1.811 1.111 -1.886", "O -2.379 -0.249 0.350", "O 1.626 -0.862 3.887", "H -1.114 -1.633 2.129", "H -0.183 -2.959 1.864", "H 2.916 -0.714 -2.607", "H 2.594 0.783 -0.713", "H 1.702 1.379 -2.906", "H 0.607 -1.150 -4.233", "H 0.812 -3.032 -2.717", "H -1.375 -1.951 -3.091", "H -3.154 -0.789 0.561", "H 1.403 0.575 3.217", "H 0.481 -1.616 2.575", "H -2.238 0.362 1.110", "H -1.423 2.694 -1.378", "H -0.657 4.038 -1.619", "H -2.395 0.990 -2.650", "H -0.190 3.084 0.142", "H 2.555 -1.148 3.882", "H -0.303 0.126 -1.760", "H -2.238 0.638 -1.127", "H 1.339 -0.926 4.812"], "saddle 7": ["N 2.288 -1.128 1.028", "Si 0.998 -1.000 -0.358", "F 0.292 -2.357 0.282", "F 1.434 0.593 -0.515", "N 1.858 -1.691 -1.701", "Si 1.575 -3.361 -2.114", "Si 2.930 -0.682 -2.636", "O -0.948 2.315 1.299", "P -1.070 1.015 2.145", "O -2.543 0.432 1.998", "O -0.942 1.549 3.628", "O -0.110 -0.034 1.759", "O -1.251 1.853 -1.484", "O -2.340 4.326 1.969", "O -0.588 -0.576 -1.017", "O -2.754 -1.531 -0.051", "H 2.572 -2.098 1.203", "H 1.899 -0.760 1.904", "H 2.296 -3.663 -3.373", "H 0.132 -3.634 -2.325", "H 2.068 -4.286 -1.062", "H 2.202 0.386 -3.368", "H 3.949 -0.035 -1.772", "H 3.630 -1.531 -3.629", "H -3.507 -1.393 -0.647", "H -3.272 1.032 2.242", "H 3.138 -0.592 0.826", "H -1.065 0.883 4.329", "H -1.127 2.218 -0.583", "H -0.802 0.398 -1.255", "H -2.624 4.840 1.195", "H -1.846 4.954 2.523", "H -1.508 3.141 1.579", "H -0.630 2.339 -2.049", "H -1.443 -1.016 -0.660", "H -2.891 -0.907 0.690"], "saddle 8": ["N -1.671 -0.132 0.489", "Si -0.598 1.092 -0.401", "F 0.337 1.223 1.023", "F -1.503 0.770 -1.788", "N -0.971 2.773 -0.409", "Si -0.292 3.827 0.824", "Si -2.048 3.405 -1.646", "O 1.830 -3.245 -0.148", "P 0.367 -3.370 0.388", "O 0.176 -4.935 0.355", "O 0.337 -2.988 1.904", "O -0.648 -2.631 -0.422", "O 1.438 -0.729 2.559", "O 2.715 -0.788 0.145", "O 0.737 0.349 -1.173", "O 0.297 -1.514 -2.646", "H -1.369 -1.102 0.231", "H -2.658 -0.059 0.218", "H -0.747 5.206 0.527", "H 1.190 3.824 0.804", "H -0.764 3.476 2.184", "H -3.384 2.766 -1.597", "H -1.484 3.261 -3.010", "H -2.227 4.852 -1.379", "H -0.146 -2.089 -1.961", "H -0.748 -5.239 0.410", "H -1.624 -0.065 1.511", "H 0.724 -2.087 2.172", "H 0.940 0.059 2.265", "H 1.660 -0.591 3.493", "H 3.643 -0.559 -0.020", "H 2.558 -0.690 1.113", "H 2.232 -2.319 -0.095", "H 1.534 0.051 -0.635", "H 0.533 -0.473 -1.952", "H -0.365 -1.331 -3.333"], "saddle 9": ["N -0.073 2.898 0.067", "Si -1.014 1.223 0.364", "F -1.498 1.373 -1.197", "F -1.831 2.026 1.537", "N -2.063 -0.290 0.563", "Si -3.578 -0.300 -0.375", "Si -2.303 -0.866 2.231", "O 1.601 -2.752 -1.092", "P 0.451 -2.761 -0.134", "O 0.179 -4.274 0.240", "O 0.774 -2.057 1.237", "O -0.837 -2.128 -0.694", "O 2.825 1.071 -0.104", "O 1.947 2.621 -2.109", "O 0.386 0.451 0.764", "O 3.567 -1.245 -0.876", "H 0.592 2.857 -0.724", "H -0.729 3.657 -0.146", "H -4.451 -1.326 0.248", "H -3.311 -0.679 -1.778", "H -4.253 1.015 -0.308", "H -2.421 -2.341 2.199", "H -1.150 -0.466 3.062", "H -3.547 -0.291 2.793", "H 2.720 -1.873 -0.972", "H -0.607 -4.430 0.794", "H 0.458 3.201 0.890", "H 0.686 -1.053 1.166", "H 3.478 1.527 0.450", "H 2.628 1.675 -0.872", "H 1.708 2.129 -2.911", "H 2.464 3.381 -2.420", "H 3.279 -0.297 -0.580", "H 1.287 0.807 0.541", "H -1.362 -1.313 -0.108", "H 3.998 -1.173 -1.746"]}, "notes_on_the_results": {"doubts": ["For saddle 7: the surface is so flat that the vibrations don't confirm it as a saddle."]}, "run_times": ["search by a learned potential (OrbMol-v2) plus a model of solvation (36 atoms): 1,038 s on 32 vCPUs (Intel Xeon).", "convergence of saddles, with the descents to their ends, by B3LYP-D4 in C-PCM water, in PySCF, 13 runs (36 atoms): 497 to 2,355 s each on 16 vCPUs (AMD EPYC, Intel Xeon).", "relaxation of the lowest candidates by B3LYP-D4 in C-PCM water, in PySCF, 8 runs (36 atoms): 103 to 1,583 s each on 16 vCPUs (AMD EPYC, Intel Xeon).", "vibrations by B3LYP-D4 in C-PCM water, in PySCF, 36 runs (36 atoms): 640 to 1,569 s each on 32 vCPUs (AMD EPYC, Intel Xeon).", "def2-TZVPD single points in PySCF, in four functionals in SMD water, and in ωB97M-V also in C-PCM and a vacuum, 22 runs (36 atoms): 1,192 to 1,941 s each on 8 vCPUs (AMD EPYC, Intel Xeon).", "search by a learned potential (OrbMol-v2) plus a model of solvation, 5 runs (13 to 36 atoms): 121 to 1,372 s each on 16 vCPUs (AMD EPYC, Intel Xeon).", "relaxed scan of a bond by B3LYP-D4 in C-PCM water, in PySCF (36 atoms): 4,199 s on 16 vCPUs (AMD EPYC).", "relaxation of the lowest candidates by B3LYP-D4 in C-PCM water, in PySCF, 4 runs (8 to 15 atoms): 53 to 280 s each on 4 vCPUs (AMD EPYC).", "vibrations by B3LYP-D4 in C-PCM water, in PySCF, 4 runs (13 to 21 atoms): 142 to 357 s each on 16 vCPUs (AMD EPYC, Intel Xeon).", "relaxation of the lowest candidates by B3LYP-D4 in C-PCM water, in PySCF, 2 runs (21 atoms): 169 to 338 s each on 8 vCPUs (AMD EPYC).", "def2-TZVPD single points in PySCF, in four functionals in SMD water, and in ωB97M-V also in C-PCM and a vacuum, 6 runs (8 to 21 atoms): 84 to 501 s each on 4 vCPUs (AMD EPYC, Intel Xeon).", "search by a learned potential (OrbMol-v2) plus a model of solvation, 2 runs (8 to 10 atoms): 133 to 161 s each on 4 vCPUs (AMD EPYC).", "vibrations by B3LYP-D4 in C-PCM water, in PySCF, 2 runs (8 to 10 atoms): 79 to 86 s each on 4 vCPUs (AMD EPYC)."]}